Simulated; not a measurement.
{"formula": "Sr5Ge2Si", "space_group": "I4/mcm", "property": "electric field gradients and quadrupole couplings", "method": {"name": "r²SCAN", "program": "dft", "known_error": "In our tests on 74 crystals, 83 quadrupole couplings of various elements lay typically 10% from the measured ones, and within 25% four times in five, though small ones can be far off."}, "notes": ["The gradients are for atoms at rest. Vzz is the tensor's principal value of largest size. A coupling is the size of eQVzz/h, for the isotope's tabulated quadrupole moment Q (Stone, IAEA, INDC(NDS)-0833, 2021). A site's number counts its element's sites in the structure's order."], "caution": "Some of these results are doubtful; see the notes after them.", "values": {"sites": {"Sr1": {"Vzz_1e21_V_per_m2": 9.11, "asymmetry": 0.0, "isotope": "87Sr", "quadrupole_coupling_size_MHz": 67.2, "highest_NQR_line_MHz": 11.2}, "Sr2": {"Vzz_1e21_V_per_m2": 4.22, "asymmetry": 0.15, "isotope": "87Sr", "quadrupole_coupling_size_MHz": 31.1, "highest_NQR_line_MHz": 5.18}, "Ge": {"Vzz_1e21_V_per_m2": 11.1, "asymmetry": 0.13, "Vzz_axis": "at right angles to c (towards a neighbouring Ge)", "isotope": "73Ge", "quadrupole_coupling_size_MHz": 52.4, "highest_NQR_line_MHz": 8.72}, "Si": {"Vzz_1e21_V_per_m2": -0.4, "asymmetry": 0.0}}}, "structure": {"cell": {"a": 8.15, "c": 15.762}, "sites": [["Sr", "4c", 0, 0, 0], ["Sr", "16l", 0.1799, 0.6799, 0.1398], ["Ge", "8h", 0.3872, 0.8872, 0], ["Si", "4a", 0, 0, 0.25]], "relaxed_in": "r²SCAN", "starting_structure": "a calculated one from the Alexandria database"}, "ground_state": {"method": "r²SCAN", "program": "dft", "energy_above_hull_meV_per_atom": 35, "magnetic_order": "none"}, "notes_on_the_results": {"notes": ["Among the atoms of Ge, Vzz lies along 2 different directions.", "By Löwdin's projections, Ge's p orbital along the axis of Vzz holds 0.87 electrons, and the two across it 1.17 each on average. These counts move charge from anions to cations, so they compare only between sites with like neighbours, and to about 0.03 electron. In our tests such counts followed large changes of a gradient, but not always those of about 10%.", "At Sr1, Sr2 and Si, a coarser mesh of k-points may change the gradient by up to a quarter, or by 0.04 × 10²¹ V/m² where it is small."]}, "run_times": {"this_property": ["r²SCAN single point with electric field gradients, 2 runs (16 atoms): 10 s (200 k-points) and 17 s (392 k-points) on 16 vCPUs (AMD EPYC).", "r²SCAN single point (16 atoms, 200 k-points): 20 s on 16 vCPUs (AMD EPYC).", "Together these used 13 vCPU-minutes."]}}